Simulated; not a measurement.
{"material": "PdSn on CdS(000-1)", "family": "metallic compounds on III–V and II–VI semiconductors", "design": {"semiconductor": "CdS", "face": "(000-1)", "contact": "PdSn"}, "name": "PdSn on CdS(000-1)", "semiconductor": "CdS", "semiconductor_face": "(000-1)", "contact": "PdSn", "contact_structure": "relaxed from COD 9008938", "contact_space_group": "Pnma", "spin": "none, so any magnetic order is left out", "terminating_element": null, "segregated_element": null, "method": "Periodic cells of alternating semiconductor and contact, each with two interfaces and its own orientation of the contact, which takes the strain. The learned potential PET-MAD chose each cell's endings and arrangement. Our DFT code then relaxed all but the semiconductor's middle in r²SCAN (PAW, 480 eV). A barrier joins r²SCAN's Fermi level to the bulk's HSE06 band edges through the electrostatic potential in that middle, with spin–orbit coupling in the valence edge. It is the named face's, and the interface energy is the mean of that face's and the opposite one's. The interface energy is against the bulk semiconductor and the strained contact, whose strain energy is the learned potential's, at the chemical potentials given, which are in the middle of any range that is left free, and against the pure element for any added atoms. That with no reservoir has each cell at the potentials that favour it least, of those that the two crystals allow. A relaxation has settled once its forces are under 0.12 eV/Å and the next step promises under 0.03 eV, or once they are under 0.35 eV/Å and two steps have gained under 0.03 eV.", "check_against_measurements": {"summary": "This method failed its comparison with measurements on such contacts. Against 47 published barriers of cleanly laid contacts on III–V crystals, nearly all pure metals and two on an antimony-covered face, it was 0.30 eV off (root mean square), and 0.19 eV too low on average. The difference between two contacts on one crystal was 0.22 eV off, which is worse than the 0.17 eV of predicting none, though the difference between two semiconductors under one metal did beat that. These compounds, the ordered alloys and interface energies are unchecked. So these values are this method's, and aren't known to be a real contact's.", "properties": {}}, "notes": ["on this polar face the barrier is rough, as the potential's slope in the semiconductor's middle is followed in a straight line to the face", "every interface is clean and at 0 K; the search lets the outer 3 to 4 Å of each crystal mix, which for a reactive metal can take up most or all of the contact, as that may be only 11 Å thick", "the search is short and can miss the lowest arrangement, and the barriers have no image lowering or band bending", "the k-mesh is shifted to leave out the zone's centre, so states at a band's very edge aren't sampled; a negative barrier means that the Fermi level lies in the band, and its size is rough", "VASP supplied the band edges' small steps from the k-mesh to the true extrema, and the spin–orbit shift", "the search could add or remove outer atoms, so the element that meets the contact needn't be the one that usually ends this face", "the comparison with measurements above has no II–VI crystal; in a separate one, electron barriers on ZnS, ZnTe and CdTe were nearly 0.4 eV too low"], "caution": "Some of these results are doubtful; see the notes after them.", "electron_barrier_eV": 0.46, "hole_barrier_eV": 1.71, "hse06_band_gap_eV": 2.16, "interface_energy_J_per_m2": 0.9, "interface_energy_with_no_reservoir_J_per_m2": 1.17, "values_are": "means over the cells", "cells_without_a_result": 0, "barrier_standard_error_eV": 0.07, "barrier_standard_error_is": "from the 0.14 eV by which such a contact's cells usually scatter", "chemical_potentials_against_the_elements_eV": {"Cd": -0.81, "S": -0.81, "Pd": -0.57, "Sn": -0.57}, "cells": [{"contact_face": "(111)", "contact_strains_percent": [2.1, -2.2], "area_angstrom2": 105.4, "formula": "Cd56Pd38S56Sn40", "electron_barrier_eV": 0.48, "hole_barrier_eV": 1.68, "interface_energy_J_per_m2": 0.86, "rough_electron_barrier_at_the_opposite_face_eV": 0.61, "k_mesh": [4, 2, 1], "largest_force_eV_per_angstrom": 0.08, "relaxation_settled": true, "thickest_mixed_layer_angstrom": 0.0, "contact_atoms": 78, "contact_atoms_over_3.6_angstrom_from_the_semiconductors": 58, "structure_from_the_learned_potential": {"lattice_angstrom": [[6.256, 3.612, 0.0], [-10.426, 10.835, 0.0], [2.451, -2.258, 42.044]], "species": ["Sn", "Pd", "Sn", "Pd", "Pd", "Pd", "Pd", "Pd", "Sn", "Sn", "Pd", "Pd", "Pd", "Pd", "Sn", "Sn", "Sn", "Sn", "Sn", "Sn", "Cd", "Cd", "Cd", "Cd", "Cd", "Cd", "Cd", "S", "S", "S", "S", "S", "S", "S", "Cd", "Cd", "Cd", "Cd", "Cd", "Cd", "Cd", "S", "S", "S", "S", "S", "S", "S", "Cd", "Cd", "Cd", "Cd", "Cd", "Cd", "Cd", "S", "S", "S", "S", "S", "S", "S", "Cd", "Cd", "Cd", "Cd", "Cd", "Cd", "Cd", "S", "S", "S", "S", "S", "S", "S", "Cd", "Cd", "Cd", "Cd", "Cd", "Cd", "Cd", "S", "S", "S", "S", "S", "S", "S", "Cd", "Cd", "Cd", "Cd", "Cd", "Cd", "Cd", "S", "S", "S", "S", "S", "S", "S", "Cd", "Cd", "Cd", "Cd", "Cd", "Cd", "Cd", "S", "S", "S", "S", "S", "S", "S", "Cd", "Cd", "Cd", "Cd", "Cd", "Cd", "S", "Cd", "S", "S", "S", "S", "S", "S", "Pd", "Pd", "Sn", "Sn", "Pd", "Pd", "Sn", "Sn", "Sn", "Sn", "Pd", "Pd", "Sn", "Sn", "Pd", "Pd", "Pd", "Pd", "Sn", "Sn", "Pd", "Pd", "Sn", "Sn", "Sn", "Sn", "Pd", "Pd", "Sn", "Sn", "Pd", "Pd", "Pd", "Pd", "Sn", "Sn", "Pd", "Pd", "Sn", "Sn", "Sn", "Sn", "Pd", "Pd", "Sn", "Sn", "Pd", "Pd", "Pd", "Pd", "Sn", "Sn", "Pd", "Pd", "Sn", "Sn", "Sn", "Sn"], "cartesian_positions_angstrom": [[-4.472, 12.775, -17.614], [-2.856, 3.198, -17.732], [0.78, 7.38, -17.607], [-8.087, 8.626, -17.743], [-1.238, 5.784, -16.62], [-6.514, 11.147, -16.624], [-3.583, 7.796, -16.432], [1.644, 2.388, -16.365], [-5.559, 6.239, -15.427], [-0.246, 0.716, -15.346], [-1.99, 10.312, -15.341], [3.375, 4.863, -15.288], [-4.171, 12.4, -15.047], [1.16, 7.132, -15.014], [-2.464, 3.877, -15.044], [-7.847, 9.36, -15.031], [0.654, 4.466, -14.885], [-4.681, 9.781, -14.844], [-1.522, 7.67, -14.707], [3.633, 2.137, -14.557], [-4.244, 4.722, -12.546], [4.132, 4.868, -12.565], [-6.217, 8.495, -12.491], [-4.163, 12.077, -12.3], [-8.23, 12.084, -12.164], [-0.007, 4.802, -12.072], [-2.116, 8.438, -12.022], [0.006, 0.106, -11.55], [-4.239, 7.127, -11.558], [-2.026, 10.893, -11.465], [-2.146, 3.608, -11.468], [-6.183, 10.804, -11.334], [2.154, 3.675, -11.356], [0.026, 7.225, -11.322], [0.004, 0.034, -8.968], [-4.198, 7.197, -8.963], [-2.11, 3.597, -8.906], [-2.076, 10.863, -8.888], [-6.222, 10.833, -8.792], [2.111, 3.623, -8.806], [-0.0, 7.23, -8.768], [-2.134, 8.438, -8.081], [-4.144, 12.092, -8.063], [-8.341, 12.031, -8.055], [-0.019, 4.796, -8.051], [-6.234, 8.407, -8.046], [4.203, 4.826, -8.046], [-4.156, 4.831, -8.044], [-8.341, 12.039, -5.5], [-6.256, 8.427, -5.5], [-4.17, 12.039, -5.5], [-4.17, 4.816, -5.5], [-2.085, 8.427, -5.5], [4.17, 4.816, -5.5], [0.0, 4.816, -5.5], [-6.256, 10.835, -4.666], [-4.17, 7.223, -4.666], [-2.085, 10.835, -4.666], [-2.085, 3.612, -4.666], [0.0, 7.223, -4.666], [0.0, 0.0, -4.666], [2.085, 3.612, -4.666], [-6.256, 10.835, -2.112], [-4.17, 7.223, -2.112], [-2.085, 10.835, -2.112], [-2.085, 3.612, -2.112], [0.0, 7.223, -2.112], [0.0, 0.0, -2.112], [2.085, 3.612, -2.112], [-8.341, 12.039, -1.277], [-6.256, 8.427, -1.277], [-4.17, 12.039, -1.277], [-4.17, 4.816, -1.277], [-2.085, 8.427, -1.277], [4.17, 4.816, -1.277], [0.0, 4.816, -1.277], [-8.341, 12.039, 1.277], [-6.256, 8.427, 1.277], [-4.17, 12.039, 1.277], [-4.17, 4.816, 1.277], [-2.085, 8.427, 1.277], [4.17, 4.816, 1.277], [0.0, 4.816, 1.277], [-6.256, 10.835, 2.112], [-4.17, 7.223, 2.112], [-2.085, 10.835, 2.112], [-2.085, 3.612, 2.112], [0.0, 7.223, 2.112], [0.0, 0.0, 2.112], [2.085, 3.612, 2.112], [-6.256, 10.835, 4.666], [-4.17, 7.223, 4.666], [-2.085, 10.835, 4.666], [-2.085, 3.612, 4.666], [0.0, 7.223, 4.666], [0.0, 0.0, 4.666], [2.085, 3.612, 4.666], [-8.341, 12.039, 5.5], [-6.256, 8.427, 5.5], [-4.17, 12.039, 5.5], [-4.17, 4.816, 5.5], [-2.085, 8.427, 5.5], [4.17, 4.816, 5.5], [0.0, 4.816, 5.5], [4.118, 4.857, 8.012], [-2.148, 8.448, 8.039], [-4.194, 11.99, 8.041], [-4.151, 4.865, 8.044], [-6.228, 8.408, 8.05], [-8.285, 11.986, 8.05], [-0.061, 4.793, 8.08], [-4.206, 14.439, 8.707], [2.072, 3.585, 8.756], [-0.018, 7.272, 8.747], [-2.078, 10.848, 8.903], [-2.147, 3.592, 8.951], [-6.23, 10.784, 8.968], [-4.167, 7.238, 9.036], [6.083, 3.591, 11.19], [-0.056, 7.433, 11.247], [2.093, 3.628, 11.288], [-2.084, 10.88, 11.426], [-2.13, 3.43, 11.524], [-6.27, 10.86, 11.552], [-0.022, 4.939, 11.726], [-4.088, 7.316, 11.615], [1.95, 1.185, 11.961], [-4.156, 12.111, 12.275], [-4.195, 4.835, 12.331], [4.104, 4.619, 12.423], [-1.983, 8.537, 12.452], [-6.271, 8.429, 12.486], [-0.452, 4.151, 13.869], [-8.246, 11.582, 14.248], [-3.94, 13.468, 14.664], [1.293, 8.092, 14.775], [-1.35, 8.699, 14.909], [3.945, 3.406, 15.034], [-7.103, 7.788, 14.96], [-1.92, 2.443, 15.192], [1.293, 2.922, 15.381], [-3.926, 8.371, 15.446], [-3.446, 10.943, 15.582], [1.709, 5.559, 15.59], [-1.088, 6.014, 15.586], [-6.079, 11.391, 15.697], [-8.155, 9.821, 16.492], [-3.074, 4.478, 16.666], [-5.316, 6.472, 16.62], [-0.08, 1.04, 16.784], [-1.179, 8.595, 17.63], [4.068, 3.118, 17.7], [-3.768, 9.158, 18.098], [1.434, 3.628, 18.037], [-3.298, 11.796, 18.126], [1.856, 6.263, 18.153], [-6.393, 8.521, 18.208], [-1.213, 3.104, 18.258], [-5.962, 11.196, 18.414], [-0.794, 5.78, 18.331], [-8.57, 11.7, 18.577], [-3.406, 6.41, 18.554], [-4.416, 13.819, 19.533], [0.803, 8.409, 19.424], [-1.498, 10.407, 19.797], [3.689, 4.949, 19.815], [-3.553, 8.814, 20.725], [1.636, 3.357, 20.701], [-6.172, 9.348, 20.892], [-0.969, 3.944, 20.912], [-5.749, 12.006, 21.038], [-0.524, 6.601, 20.975], [-2.576, 12.474, 21.228], [2.621, 7.073, 21.161], [-8.398, 11.49, 21.338], [-3.178, 6.092, 21.294], [-0.591, 1.196, 21.595], [-5.789, 6.605, 21.57], [3.6, 3.223, 22.467], [-1.589, 8.645, 22.462], [-3.978, 10.67, 22.689], [1.274, 5.26, 22.658], [-6.016, 9.109, 23.647], [-0.75, 3.682, 23.645], [-8.634, 9.65, 23.905], [-3.384, 4.224, 23.803], [2.263, 1.441, 24.042], [-2.966, 6.858, 24.006], [-5.013, 12.739, 24.159], [0.231, 7.327, 24.137]]}, "structure_relaxed_in_r2scan": {"lattice_angstrom": [[6.256, 3.612, 0.0], [-10.426, 10.835, 0.0], [2.471, -2.296, 42.061]], "species": ["Sn", "Pd", "Sn", "Pd", "Pd", "Pd", "Pd", "Pd", "Sn", "Sn", "Pd", "Pd", "Pd", "Pd", "Sn", "Sn", "Sn", "Sn", "Sn", "Sn", "Cd", "Cd", "Cd", "Cd", "Cd", "Cd", "Cd", "S", "S", "S", "S", "S", "S", "S", "Cd", "Cd", "Cd", "Cd", "Cd", "Cd", "Cd", "S", "S", "S", "S", "S", "S", "S", "Cd", "Cd", "Cd", "Cd", "Cd", "Cd", "Cd", "S", "S", "S", "S", "S", "S", "S", "Cd", "Cd", "Cd", "Cd", "Cd", "Cd", "Cd", "S", "S", "S", "S", "S", "S", "S", "Cd", "Cd", "Cd", "Cd", "Cd", "Cd", "Cd", "S", "S", "S", "S", "S", "S", "S", "Cd", "Cd", "Cd", "Cd", "Cd", "Cd", "Cd", "S", "S", "S", "S", "S", "S", "S", "Cd", "Cd", "Cd", "Cd", "Cd", "Cd", "Cd", "S", "S", "S", "S", "S", "S", "S", "Cd", "Cd", "Cd", "Cd", "Cd", "Cd", "S", "Cd", "S", "S", "S", "S", "S", "S", "Pd", "Pd", "Sn", "Sn", "Pd", "Pd", "Sn", "Sn", "Sn", "Sn", "Pd", "Pd", "Sn", "Sn", "Pd", "Pd", "Pd", "Pd", "Sn", "Sn", "Pd", "Pd", "Sn", "Sn", "Sn", "Sn", "Pd", "Pd", "Sn", "Sn", "Pd", "Pd", "Pd", "Pd", "Sn", "Sn", "Pd", "Pd", "Sn", "Sn", "Sn", "Sn", "Pd", "Pd", "Sn", "Sn", "Pd", "Pd", "Pd", "Pd", "Sn", "Sn", "Pd", "Pd", "Sn", "Sn", "Sn", "Sn"], "cartesian_positions_angstrom": [[-4.476, 12.768, -17.664], [-2.88, 3.184, -17.722], [0.751, 7.369, -17.631], [-8.093, 8.636, -17.742], [-1.258, 5.784, -16.638], [-6.507, 11.139, -16.648], [-3.589, 7.79, -16.496], [1.621, 2.381, -16.339], [-5.555, 6.26, -15.433], [-0.254, 0.693, -15.34], [-2.0, 10.326, -15.415], [3.359, 4.857, -15.294], [-4.165, 12.365, -15.096], [1.167, 7.118, -15.042], [-2.452, 3.867, -15.033], [-7.854, 9.381, -15.034], [0.612, 4.481, -14.925], [-4.678, 9.764, -14.881], [-1.535, 7.69, -14.753], [3.656, 2.126, -14.581], [-4.253, 4.708, -12.581], [4.135, 4.861, -12.582], [-6.227, 8.503, -12.459], [-4.154, 12.094, -12.361], [-8.213, 12.088, -12.128], [-0.012, 4.791, -12.028], [-2.1, 8.43, -12.056], [0.019, 0.11, -11.533], [-4.237, 7.126, -11.555], [-2.038, 10.894, -11.455], [-2.151, 3.591, -11.448], [-6.155, 10.82, -11.318], [2.159, 3.68, -11.34], [0.033, 7.219, -11.306], [0.005, 0.03, -8.974], [-4.194, 7.198, -8.98], [-2.115, 3.592, -8.904], [-2.072, 10.863, -8.902], [-6.217, 10.83, -8.792], [2.109, 3.624, -8.802], [0.004, 7.233, -8.773], [-2.132, 8.438, -8.073], [-4.138, 12.09, -8.05], [-8.338, 12.029, -8.046], [-0.022, 4.796, -8.04], [-6.231, 8.404, -8.039], [4.204, 4.82, -8.034], [-4.154, 4.835, -8.033], [-8.341, 12.039, -5.5], [-6.256, 8.427, -5.5], [-4.17, 12.039, -5.5], [-4.17, 4.816, -5.5], [-2.085, 8.427, -5.5], [4.17, 4.816, -5.5], [0.0, 4.816, -5.5], [-6.256, 10.835, -4.666], [-4.17, 7.223, -4.666], [-2.085, 10.835, -4.666], [-2.085, 3.612, -4.666], [0.0, 7.223, -4.666], [0.0, 0.0, -4.666], [2.085, 3.612, -4.666], [-6.256, 10.835, -2.112], [-4.17, 7.223, -2.112], [-2.085, 10.835, -2.112], [-2.085, 3.612, -2.112], [0.0, 7.223, -2.112], [0.0, 0.0, -2.112], [2.085, 3.612, -2.112], [-8.341, 12.039, -1.277], [-6.256, 8.427, -1.277], [-4.17, 12.039, -1.277], [-4.17, 4.816, -1.277], [-2.085, 8.427, -1.277], [4.17, 4.816, -1.277], [0.0, 4.816, -1.277], [-8.341, 12.039, 1.277], [-6.256, 8.427, 1.277], [-4.17, 12.039, 1.277], [-4.17, 4.816, 1.277], [-2.085, 8.427, 1.277], [4.17, 4.816, 1.277], [0.0, 4.816, 1.277], [-6.256, 10.835, 2.112], [-4.17, 7.223, 2.112], [-2.085, 10.835, 2.112], [-2.085, 3.612, 2.112], [0.0, 7.223, 2.112], [0.0, 0.0, 2.112], [2.085, 3.612, 2.112], [-6.256, 10.835, 4.666], [-4.17, 7.223, 4.666], [-2.085, 10.835, 4.666], [-2.085, 3.612, 4.666], [0.0, 7.223, 4.666], [0.0, 0.0, 4.666], [2.085, 3.612, 4.666], [-8.341, 12.039, 5.5], [-6.256, 8.427, 5.5], [-4.17, 12.039, 5.5], [-4.17, 4.816, 5.5], [-2.085, 8.427, 5.5], [4.17, 4.816, 5.5], [0.0, 4.816, 5.5], [4.112, 4.86, 8.013], [-2.15, 8.449, 8.041], [-4.202, 12.004, 8.042], [-4.163, 4.871, 8.048], [-6.23, 8.409, 8.059], [-8.29, 12.0, 8.054], [-0.056, 4.799, 8.087], [-4.21, 14.454, 8.702], [2.071, 3.593, 8.781], [-0.023, 7.272, 8.762], [-2.091, 10.851, 8.878], [-2.153, 3.599, 8.941], [-6.237, 10.792, 8.951], [-4.168, 7.238, 9.027], [6.107, 3.639, 11.193], [-0.09, 7.421, 11.274], [2.077, 3.629, 11.331], [-2.123, 10.886, 11.412], [-2.144, 3.478, 11.526], [-6.277, 10.853, 11.548], [-0.041, 4.937, 11.768], [-4.098, 7.325, 11.62], [1.966, 1.193, 11.992], [-4.186, 12.157, 12.247], [-4.232, 4.84, 12.346], [4.114, 4.674, 12.403], [-2.006, 8.556, 12.449], [-6.311, 8.417, 12.416], [-0.523, 4.19, 13.943], [-8.328, 11.62, 14.326], [-3.928, 13.406, 14.679], [1.303, 8.139, 14.808], [-1.329, 8.804, 14.974], [3.931, 3.352, 15.09], [-7.058, 7.862, 14.946], [-1.945, 2.365, 15.144], [1.287, 2.984, 15.424], [-3.932, 8.4, 15.383], [-3.407, 10.954, 15.633], [1.651, 5.614, 15.661], [-1.104, 6.135, 15.582], [-6.067, 11.362, 15.632], [-8.129, 9.83, 16.527], [-2.982, 4.483, 16.601], [-5.297, 6.501, 16.676], [-0.072, 1.029, 16.743], [-1.149, 8.596, 17.685], [4.094, 3.116, 17.748], [-3.755, 9.128, 18.065], [1.471, 3.683, 18.062], [-3.277, 11.773, 18.153], [1.918, 6.331, 18.194], [-6.383, 8.541, 18.24], [-1.162, 3.102, 18.244], [-5.932, 11.198, 18.385], [-0.738, 5.784, 18.281], [-8.559, 11.707, 18.57], [-3.378, 6.354, 18.544], [-4.384, 13.811, 19.563], [0.788, 8.401, 19.534], [-1.488, 10.4, 19.804], [3.72, 4.955, 19.825], [-3.548, 8.786, 20.697], [1.659, 3.344, 20.71], [-6.167, 9.32, 20.895], [-0.961, 3.874, 20.887], [-5.747, 11.966, 21.014], [-0.543, 6.528, 20.954], [-2.564, 12.47, 21.253], [2.623, 7.058, 21.197], [-8.402, 11.49, 21.352], [-3.191, 6.085, 21.281], [-0.595, 1.157, 21.623], [-5.8, 6.602, 21.613], [3.608, 3.17, 22.477], [-1.592, 8.6, 22.431], [-3.967, 10.628, 22.65], [1.253, 5.221, 22.651], [-6.014, 9.09, 23.676], [-0.763, 3.619, 23.647], [-8.633, 9.609, 23.925], [-3.386, 4.196, 23.811], [2.254, 1.399, 24.044], [-2.962, 6.824, 23.976], [-5.009, 12.684, 24.174], [0.222, 7.317, 24.1]]}}, {"contact_face": "(110)", "contact_strains_percent": [-0.8, -3.1], "area_angstrom2": 90.4, "formula": "Cd42Pd32S48Sn33", "electron_barrier_eV": 0.46, "hole_barrier_eV": 1.7, "interface_energy_J_per_m2": 0.94, "rough_electron_barrier_at_the_opposite_face_eV": 0.36, "k_mesh": [4, 2, 1], "largest_force_eV_per_angstrom": 0.069, "relaxation_settled": true, "thickest_mixed_layer_angstrom": 0.0, "contact_atoms": 65, "contact_atoms_over_3.6_angstrom_from_the_semiconductors": 48, "structure_from_the_learned_potential": {"lattice_angstrom": [[6.256, 3.612, 0.0], [-6.256, 10.835, 0.0], [0.443, -4.244, 39.99]], "species": ["Pd", "Pd", "Pd", "Pd", "Sn", "Sn", "Sn", "Sn", "Pd", "Pd", "Pd", "Pd", "Sn", "Sn", "Sn", "Sn", "S", "S", "S", "S", "S", "S", "Cd", "Cd", "Cd", "Cd", "Cd", "Cd", "S", "S", "S", "S", "S", "S", "Cd", "Cd", "Cd", "Cd", "Cd", "Cd", "S", "S", "S", "S", "S", "S", "Cd", "Cd", "Cd", "Cd", "Cd", "Cd", "S", "S", "S", "S", "S", "S", "Cd", "Cd", "Cd", "Cd", "Cd", "Cd", "S", "S", "S", "S", "S", "S", "Cd", "Cd", "Cd", "Cd", "Cd", "Cd", "S", "S", "S", "S", "S", "S", "Cd", "Cd", "Cd", "Cd", "Cd", "Cd", "S", "S", "S", "S", "S", "S", "Cd", "Cd", "Cd", "Cd", "Cd", "Cd", "S", "S", "S", "S", "S", "S", "Sn", "Pd", "Pd", "Pd", "Pd", "Sn", "Sn", "Sn", "Sn", "Pd", "Pd", "Pd", "Pd", "Sn", "Sn", "Sn", "Sn", "Pd", "Pd", "Pd", "Pd", "Sn", "Sn", "Sn", "Sn", "Pd", "Pd", "Pd", "Pd", "Sn", "Sn", "Sn", "Sn", "Pd", "Pd", "Pd", "Pd", "Sn", "Sn", "Sn", "Sn", "Pd", "Pd", "Pd", "Pd", "Sn", "Sn", "Sn", "Sn"], "cartesian_positions_angstrom": [[-3.654, 8.752, -15.371], [-0.621, 3.255, -15.339], [1.088, 7.929, -15.214], [-2.102, 13.324, -15.161], [0.113, 11.677, -14.704], [3.136, 6.062, -14.699], [-0.059, 5.651, -14.249], [-3.469, 11.167, -14.302], [1.919, 3.904, -13.823], [-1.267, 9.646, -13.752], [-2.613, 4.862, -13.603], [-5.925, 10.528, -13.683], [-2.375, 7.422, -12.784], [1.083, 8.875, -12.654], [-0.062, 2.325, -12.661], [4.091, 2.591, -12.424], [-1.998, 11.044, -11.656], [-1.988, 3.499, -11.612], [1.803, 10.939, -11.334], [-0.114, 7.148, -11.305], [1.963, 3.422, -11.32], [6.052, 3.682, -11.26], [-2.076, 10.864, -9.09], [-2.032, 3.612, -9.07], [-4.13, 7.198, -8.795], [0.014, 7.277, -8.774], [2.069, 3.636, -8.73], [0.012, 14.421, -8.665], [-2.092, 8.511, -8.078], [2.169, 8.392, -8.073], [-4.123, 12.025, -8.065], [4.168, 4.864, -8.06], [-0.015, 11.988, -8.053], [-0.033, 4.834, -8.052], [0.0, 12.039, -5.5], [-4.17, 12.039, -5.5], [2.085, 8.427, -5.5], [-2.085, 8.427, -5.5], [4.17, 4.816, -5.5], [0.0, 4.816, -5.5], [2.085, 10.835, -4.666], [-2.085, 10.835, -4.666], [4.17, 7.223, -4.666], [0.0, 7.223, -4.666], [0.0, 0.0, -4.666], [2.085, 3.612, -4.666], [2.085, 10.835, -2.112], [-2.085, 10.835, -2.112], [4.17, 7.223, -2.112], [0.0, 7.223, -2.112], [0.0, 0.0, -2.112], [2.085, 3.612, -2.112], [0.0, 12.039, -1.277], [-4.17, 12.039, -1.277], [2.085, 8.427, -1.277], [-2.085, 8.427, -1.277], [4.17, 4.816, -1.277], [0.0, 4.816, -1.277], [0.0, 12.039, 1.277], [-4.17, 12.039, 1.277], [2.085, 8.427, 1.277], [-2.085, 8.427, 1.277], [4.17, 4.816, 1.277], [0.0, 4.816, 1.277], [2.085, 10.835, 2.112], [-2.085, 10.835, 2.112], [4.17, 7.223, 2.112], [0.0, 7.223, 2.112], [0.0, 0.0, 2.112], [2.085, 3.612, 2.112], [2.085, 10.835, 4.666], [-2.085, 10.835, 4.666], [4.17, 7.223, 4.666], [0.0, 7.223, 4.666], [0.0, 0.0, 4.666], [2.085, 3.612, 4.666], [0.0, 12.039, 5.5], [-4.17, 12.039, 5.5], [2.085, 8.427, 5.5], [-2.085, 8.427, 5.5], [4.17, 4.816, 5.5], [0.0, 4.816, 5.5], [-0.005, 4.849, 8.02], [-4.162, 11.964, 8.036], [0.014, 12.038, 8.044], [4.217, 4.824, 8.05], [2.042, 8.46, 8.058], [-2.104, 8.382, 8.062], [2.088, 3.585, 8.71], [-2.088, 3.643, 8.802], [-2.059, 10.806, 8.862], [-0.007, 7.21, 8.933], [0.009, 14.431, 8.942], [2.063, 10.843, 8.973], [1.988, 3.505, 11.189], [-2.034, 3.748, 11.324], [-2.002, 10.795, 11.395], [0.014, 7.135, 11.489], [-6.174, 10.722, 11.506], [2.05, 10.876, 11.556], [4.125, 4.839, 11.94], [2.102, 8.414, 12.245], [-2.062, 8.411, 12.298], [-4.099, 12.025, 12.224], [0.066, 4.68, 12.402], [-0.057, 12.026, 12.505], [2.871, 5.264, 14.075], [0.932, 3.456, 14.501], [-0.802, 13.196, 14.498], [2.381, 7.815, 14.58], [-2.094, 8.766, 14.684], [-3.333, 12.316, 14.805], [-0.113, 7.07, 15.199], [-0.229, 1.19, 15.456], [-3.379, 6.642, 15.531], [-1.294, 4.867, 16.156], [-4.437, 10.223, 16.102], [3.565, 3.801, 16.162], [0.434, 9.427, 16.346], [-0.154, 12.062, 16.756], [3.019, 6.702, 16.896], [-2.108, 9.476, 17.234], [1.061, 4.019, 17.149], [0.513, 6.676, 17.897], [-2.634, 12.142, 17.826], [-4.107, 7.719, 17.946], [-0.937, 2.288, 17.906], [-2.039, 5.93, 18.504], [-5.166, 11.325, 18.428], [1.036, 9.071, 18.931], [4.159, 3.688, 18.891], [3.11, 7.325, 19.587], [-0.052, 12.766, 19.536], [-1.503, 8.283, 19.639], [1.641, 2.855, 19.579], [1.161, 5.505, 20.235], [-1.996, 10.968, 20.154], [-3.994, 8.45, 20.592], [-0.816, 2.986, 20.63], [-1.318, 5.681, 21.235], [-4.474, 11.125, 21.175], [0.32, 10.228, 21.246], [3.484, 4.809, 21.312], [2.408, 8.465, 21.943], [-0.719, 13.887, 21.946], [-0.796, 8.047, 22.397], [2.306, 2.639, 22.357], [1.293, 6.233, 22.923], [-1.912, 11.649, 22.849], [-3.344, 7.256, 22.91], [-0.208, 1.815, 23.018], [-0.73, 4.519, 23.643], [-3.924, 9.899, 23.557], [0.372, 10.848, 23.911], [3.562, 5.445, 24.068]]}, "structure_relaxed_in_r2scan": {"lattice_angstrom": [[6.256, 3.612, 0.0], [-6.256, 10.835, 0.0], [0.488, -4.292, 39.994]], "species": ["Pd", "Pd", "Pd", "Pd", "Sn", "Sn", "Sn", "Sn", "Pd", "Pd", "Pd", "Pd", "Sn", "Sn", "Sn", "Sn", "S", "S", "S", "S", "S", "S", "Cd", "Cd", "Cd", "Cd", "Cd", "Cd", "S", "S", "S", "S", "S", "S", "Cd", "Cd", "Cd", "Cd", "Cd", "Cd", "S", "S", "S", "S", "S", "S", "Cd", "Cd", "Cd", "Cd", "Cd", "Cd", "S", "S", "S", "S", "S", "S", "Cd", "Cd", "Cd", "Cd", "Cd", "Cd", "S", "S", "S", "S", "S", "S", "Cd", "Cd", "Cd", "Cd", "Cd", "Cd", "S", "S", "S", "S", "S", "S", "Cd", "Cd", "Cd", "Cd", "Cd", "Cd", "S", "S", "S", "S", "S", "S", "Cd", "Cd", "Cd", "Cd", "Cd", "Cd", "S", "S", "S", "S", "S", "S", "Sn", "Pd", "Pd", "Pd", "Pd", "Sn", "Sn", "Sn", "Sn", "Pd", "Pd", "Pd", "Pd", "Sn", "Sn", "Sn", "Sn", "Pd", "Pd", "Pd", "Pd", "Sn", "Sn", "Sn", "Sn", "Pd", "Pd", "Pd", "Pd", "Sn", "Sn", "Sn", "Sn", "Pd", "Pd", "Pd", "Pd", "Sn", "Sn", "Sn", "Sn", "Pd", "Pd", "Pd", "Pd", "Sn", "Sn", "Sn", "Sn"], "cartesian_positions_angstrom": [[-3.662, 8.737, -15.356], [-0.657, 3.272, -15.341], [1.064, 7.978, -15.232], [-2.138, 13.364, -15.182], [0.066, 11.687, -14.746], [3.109, 6.081, -14.692], [-0.103, 5.684, -14.318], [-3.48, 11.161, -14.332], [1.859, 3.942, -13.814], [-1.278, 9.656, -13.737], [-2.636, 4.868, -13.62], [-5.949, 10.537, -13.706], [-2.314, 7.414, -12.789], [1.072, 8.873, -12.653], [-0.06, 2.31, -12.708], [4.115, 2.551, -12.45], [-1.988, 11.016, -11.652], [-1.979, 3.479, -11.635], [1.854, 10.911, -11.337], [-0.046, 7.124, -11.267], [1.997, 3.339, -11.329], [5.994, 3.731, -11.244], [-2.068, 10.859, -9.091], [-2.03, 3.614, -9.092], [-4.13, 7.194, -8.804], [0.021, 7.274, -8.761], [2.082, 3.645, -8.758], [0.022, 14.424, -8.684], [-2.09, 8.504, -8.059], [2.178, 8.394, -8.05], [-4.113, 12.03, -8.052], [4.176, 4.867, -8.046], [-0.008, 11.99, -8.041], [-0.027, 4.823, -8.04], [0.0, 12.039, -5.5], [-4.17, 12.039, -5.5], [2.085, 8.427, -5.5], [-2.085, 8.427, -5.5], [4.17, 4.816, -5.5], [0.0, 4.816, -5.5], [2.085, 10.835, -4.666], [-2.085, 10.835, -4.666], [4.17, 7.223, -4.666], [0.0, 7.223, -4.666], [0.0, 0.0, -4.666], [2.085, 3.612, -4.666], [2.085, 10.835, -2.112], [-2.085, 10.835, -2.112], [4.17, 7.223, -2.112], [0.0, 7.223, -2.112], [0.0, 0.0, -2.112], [2.085, 3.612, -2.112], [0.0, 12.039, -1.277], [-4.17, 12.039, -1.277], [2.085, 8.427, -1.277], [-2.085, 8.427, -1.277], [4.17, 4.816, -1.277], [0.0, 4.816, -1.277], [0.0, 12.039, 1.277], [-4.17, 12.039, 1.277], [2.085, 8.427, 1.277], [-2.085, 8.427, 1.277], [4.17, 4.816, 1.277], [0.0, 4.816, 1.277], [2.085, 10.835, 2.112], [-2.085, 10.835, 2.112], [4.17, 7.223, 2.112], [0.0, 7.223, 2.112], [0.0, 0.0, 2.112], [2.085, 3.612, 2.112], [2.085, 10.835, 4.666], [-2.085, 10.835, 4.666], [4.17, 7.223, 4.666], [0.0, 7.223, 4.666], [0.0, 0.0, 4.666], [2.085, 3.612, 4.666], [0.0, 12.039, 5.5], [-4.17, 12.039, 5.5], [2.085, 8.427, 5.5], [-2.085, 8.427, 5.5], [4.17, 4.816, 5.5], [0.0, 4.816, 5.5], [-0.005, 4.859, 8.022], [-4.169, 11.957, 8.045], [0.016, 12.045, 8.051], [4.217, 4.823, 8.056], [2.035, 8.468, 8.067], [-2.102, 8.38, 8.07], [2.082, 3.583, 8.685], [-2.092, 3.647, 8.778], [-2.057, 10.806, 8.851], [-0.006, 7.211, 8.942], [0.001, 14.432, 8.948], [2.062, 10.85, 8.976], [1.971, 3.497, 11.17], [-2.053, 3.764, 11.306], [-1.988, 10.799, 11.395], [0.029, 7.123, 11.522], [-6.218, 10.753, 11.54], [2.038, 10.906, 11.583], [4.066, 4.865, 11.908], [2.107, 8.434, 12.231], [-2.054, 8.419, 12.307], [-4.099, 12.014, 12.175], [0.064, 4.654, 12.386], [-0.073, 12.052, 12.508], [2.905, 5.242, 14.117], [0.901, 3.531, 14.555], [-0.842, 13.181, 14.556], [2.397, 7.793, 14.59], [-2.147, 8.746, 14.701], [-3.386, 12.336, 14.783], [-0.113, 7.044, 15.213], [-0.233, 1.195, 15.466], [-3.376, 6.618, 15.57], [-1.288, 4.858, 16.205], [-4.441, 10.225, 16.112], [3.555, 3.785, 16.182], [0.434, 9.394, 16.361], [-0.119, 12.04, 16.776], [3.052, 6.673, 16.913], [-2.1, 9.495, 17.235], [1.07, 4.03, 17.208], [0.546, 6.705, 17.89], [-2.604, 12.152, 17.83], [-4.084, 7.726, 17.968], [-0.901, 2.289, 17.943], [-2.02, 5.956, 18.524], [-5.127, 11.332, 18.447], [1.035, 9.09, 18.952], [4.168, 3.693, 18.898], [3.118, 7.348, 19.597], [-0.04, 12.772, 19.537], [-1.491, 8.298, 19.656], [1.654, 2.865, 19.619], [1.163, 5.519, 20.218], [-2.003, 10.983, 20.16], [-3.998, 8.44, 20.604], [-0.817, 2.997, 20.637], [-1.336, 5.66, 21.217], [-4.487, 11.103, 21.196], [0.304, 10.215, 21.26], [3.478, 4.804, 21.309], [2.402, 8.461, 21.952], [-0.735, 13.88, 21.946], [-0.812, 8.027, 22.38], [2.307, 2.631, 22.349], [1.297, 6.228, 22.879], [-1.924, 11.652, 22.839], [-3.354, 7.246, 22.91], [-0.208, 1.818, 22.987], [-0.719, 4.517, 23.64], [-3.919, 9.882, 23.567], [0.357, 10.841, 23.908], [3.568, 5.427, 24.05]]}}, {"contact_face": "(111)", "contact_strains_percent": [4.5, -4.5], "area_angstrom2": 105.4, "formula": "Cd56Pd37S56Sn40", "electron_barrier_eV": 0.37, "hole_barrier_eV": 1.79, "interface_energy_J_per_m2": 0.88, "rough_electron_barrier_at_the_opposite_face_eV": 0.46, "k_mesh": [4, 2, 1], "largest_force_eV_per_angstrom": 0.046, "relaxation_settled": true, "thickest_mixed_layer_angstrom": 0.0, "contact_atoms": 77, "contact_atoms_over_3.6_angstrom_from_the_semiconductors": 53, "structure_from_the_learned_potential": {"lattice_angstrom": [[6.256, 3.612, 0.0], [-10.426, 10.835, 0.0], [3.021, 1.475, 41.721]], "species": ["Sn", "Pd", "Sn", "Pd", "Pd", "Pd", "Pd", "Pd", "Sn", "Sn", "Pd", "Pd", "Pd", "Sn", "Sn", "Pd", "Sn", "Sn", "Sn", "Sn", "Pd", "Cd", "Cd", "Cd", "Cd", "Cd", "Cd", "Cd", "S", "S", "S", "S", "S", "S", "S", "Cd", "Cd", "Cd", "Cd", "Cd", "Cd", "Cd", "S", "S", "S", "S", "S", "S", "S", "Cd", "Cd", "Cd", "Cd", "Cd", "Cd", "Cd", "S", "S", "S", "S", "S", "S", "S", "Cd", "Cd", "Cd", "Cd", "Cd", "Cd", "Cd", "S", "S", "S", "S", "S", "S", "S", "Cd", "Cd", "Cd", "Cd", "Cd", "Cd", "Cd", "S", "S", "S", "S", "S", "S", "S", "Cd", "Cd", "Cd", "Cd", "Cd", "Cd", "Cd", "S", "S", "S", "S", "S", "S", "S", "Cd", "Cd", "Cd", "Cd", "Cd", "Cd", "Cd", "S", "S", "S", "S", "S", "S", "S", "Cd", "Cd", "Cd", "Cd", "Cd", "Cd", "Cd", "S", "S", "S", "S", "S", "S", "S", "Sn", "Sn", "Pd", "Sn", "Sn", "Pd", "Pd", "Sn", "Sn", "Sn", "Pd", "Sn", "Pd", "Pd", "Pd", "Pd", "Sn", "Pd", "Sn", "Sn", "Sn", "Pd", "Sn", "Sn", "Pd", "Pd", "Sn", "Sn", "Pd", "Pd", "Pd", "Pd", "Sn", "Sn", "Pd", "Pd", "Sn", "Sn", "Sn", "Sn", "Pd", "Pd", "Sn", "Sn", "Pd", "Pd", "Pd", "Pd", "Sn", "Sn", "Pd", "Pd", "Sn", "Sn", "Sn", "Sn"], "cartesian_positions_angstrom": [[-1.17, 2.391, -17.653], [3.979, 3.548, -17.804], [-3.261, 9.591, -17.581], [-4.385, 7.169, -17.722], [-4.273, 12.027, -16.781], [-2.209, 4.833, -16.646], [0.192, 6.496, -16.375], [-8.204, 10.189, -16.414], [1.251, 1.781, -15.498], [-0.76, 8.882, -15.355], [2.283, 4.244, -15.342], [-6.041, 7.807, -15.285], [-1.49, 1.965, -15.102], [4.556, 2.843, -15.176], [-3.601, 6.632, -15.075], [-3.49, 9.323, -14.946], [-5.918, 10.554, -14.993], [2.43, 6.963, -14.86], [-0.376, 4.427, -14.688], [-2.41, 11.775, -14.661], [-9.807, 10.528, -13.975], [4.069, 4.952, -12.524], [-2.209, 8.484, -12.497], [-6.176, 8.323, -12.519], [-4.168, 4.839, -12.388], [2.193, 1.263, -12.278], [-4.109, 12.032, -12.068], [-0.073, 4.859, -11.919], [-0.087, 7.347, -11.51], [-0.046, 0.1, -11.502], [-6.214, 10.77, -11.484], [2.128, 3.645, -11.446], [-4.163, 7.2, -11.422], [-1.996, 10.818, -11.381], [-2.174, 3.604, -11.293], [-0.024, 7.266, -8.932], [-6.238, 10.821, -8.901], [-4.176, 7.216, -8.873], [2.111, 3.622, -8.867], [-10.394, 10.842, -8.869], [-2.052, 10.818, -8.831], [-2.097, 3.615, -8.76], [-4.159, 12.044, -8.082], [0.024, 4.85, -8.075], [-8.313, 12.042, -8.076], [4.203, 4.795, -8.043], [-6.242, 8.44, -8.044], [-4.205, 4.821, -8.039], [-2.1, 8.416, -8.043], [-8.341, 12.039, -5.5], [-6.256, 8.427, -5.5], [-4.17, 12.039, -5.5], [-4.17, 4.816, -5.5], [-2.085, 8.427, -5.5], [4.17, 4.816, -5.5], [0.0, 4.816, -5.5], [-6.256, 10.835, -4.666], [-4.17, 7.223, -4.666], [-2.085, 10.835, -4.666], [-2.085, 3.612, -4.666], [0.0, 7.223, -4.666], [0.0, 0.0, -4.666], [2.085, 3.612, -4.666], [-6.256, 10.835, -2.112], [-4.17, 7.223, -2.112], [-2.085, 10.835, -2.112], [-2.085, 3.612, -2.112], [0.0, 7.223, -2.112], [0.0, 0.0, -2.112], [2.085, 3.612, -2.112], [-8.341, 12.039, -1.277], [-6.256, 8.427, -1.277], [-4.17, 12.039, -1.277], [-4.17, 4.816, -1.277], [-2.085, 8.427, -1.277], [4.17, 4.816, -1.277], [0.0, 4.816, -1.277], [-8.341, 12.039, 1.277], [-6.256, 8.427, 1.277], [-4.17, 12.039, 1.277], [-4.17, 4.816, 1.277], [-2.085, 8.427, 1.277], [4.17, 4.816, 1.277], [0.0, 4.816, 1.277], [-6.256, 10.835, 2.112], [-4.17, 7.223, 2.112], [-2.085, 10.835, 2.112], [-2.085, 3.612, 2.112], [0.0, 7.223, 2.112], [0.0, 0.0, 2.112], [2.085, 3.612, 2.112], [-6.256, 10.835, 4.666], [-4.17, 7.223, 4.666], [-2.085, 10.835, 4.666], [-2.085, 3.612, 4.666], [0.0, 7.223, 4.666], [0.0, 0.0, 4.666], [2.085, 3.612, 4.666], [-8.341, 12.039, 5.5], [-6.256, 8.427, 5.5], [-4.17, 12.039, 5.5], [-4.17, 4.816, 5.5], [-2.085, 8.427, 5.5], [4.17, 4.816, 5.5], [0.0, 4.816, 5.5], [-8.309, 12.042, 8.025], [-0.005, 4.875, 8.036], [-6.286, 8.425, 8.044], [-4.245, 4.81, 8.036], [4.239, 4.804, 8.037], [-4.132, 12.014, 8.046], [-2.094, 8.427, 8.06], [-2.104, 3.628, 8.757], [2.102, 3.635, 8.788], [-4.198, 7.219, 8.869], [-10.366, 10.82, 8.88], [-6.241, 10.84, 8.88], [-2.074, 10.822, 8.963], [-0.031, 7.232, 8.998], [-2.166, 3.677, 11.258], [2.055, 3.605, 11.286], [-4.315, 7.15, 11.389], [-10.276, 10.804, 11.416], [-6.203, 10.877, 11.406], [-2.081, 10.87, 11.53], [0.018, 7.141, 11.583], [4.243, 4.808, 12.023], [-2.201, 8.372, 12.26], [-0.039, 4.671, 12.239], [-4.163, 4.785, 12.358], [-4.18, 12.068, 12.351], [-6.262, 8.518, 12.396], [2.158, 1.292, 12.376], [4.697, 5.196, 14.505], [-3.266, 8.727, 14.63], [-0.312, 4.008, 14.637], [2.101, 2.734, 14.746], [0.187, 9.813, 14.907], [-5.988, 9.026, 14.94], [-2.176, 11.121, 14.99], [-8.511, 10.147, 15.113], [-4.956, 11.563, 15.121], [-0.204, 6.652, 15.225], [2.176, 5.459, 15.371], [-3.048, 4.357, 15.073], [4.4, 3.031, 16.104], [-3.803, 6.664, 16.264], [0.493, 1.23, 16.318], [-1.534, 8.462, 16.714], [-0.405, 3.755, 17.301], [-7.606, 9.684, 17.665], [-2.579, 10.928, 17.556], [-5.222, 8.558, 17.623], [3.116, 4.877, 17.773], [0.7, 6.157, 17.799], [-7.69, 12.461, 17.862], [0.776, 8.919, 18.001], [-5.238, 11.334, 18.076], [-3.09, 4.028, 18.004], [-4.148, 13.771, 18.179], [-2.022, 6.444, 18.376], [-0.883, 1.793, 19.087], [-3.003, 8.914, 19.246], [-0.615, 10.747, 19.498], [1.44, 3.497, 19.428], [-7.909, 9.583, 20.327], [0.441, 5.95, 20.41], [-6.827, 12.031, 20.53], [1.552, 8.385, 20.603], [-4.404, 10.806, 20.649], [-2.277, 3.597, 20.613], [3.69, 3.965, 20.853], [-4.64, 7.527, 20.952], [-4.335, 13.572, 20.916], [-2.23, 6.345, 21.093], [0.914, 1.564, 21.204], [-1.139, 8.793, 21.286], [-0.059, 4.002, 22.112], [-2.14, 11.238, 22.091], [-6.039, 9.394, 22.348], [2.334, 5.833, 22.367], [-7.01, 11.86, 23.234], [1.346, 8.252, 23.335], [4.536, 3.448, 23.455], [-3.819, 7.08, 23.593], [-3.52, 13.071, 23.573], [-1.418, 5.84, 23.7], [-1.685, 2.573, 23.836], [-3.799, 9.832, 23.842]]}, "structure_relaxed_in_r2scan": {"lattice_angstrom": [[6.256, 3.612, 0.0], [-10.426, 10.835, 0.0], [3.036, 1.422, 41.764]], "species": ["Sn", "Pd", "Sn", "Pd", "Pd", "Pd", "Pd", "Pd", "Sn", "Sn", "Pd", "Pd", "Pd", "Sn", "Sn", "Pd", "Sn", "Sn", "Sn", "Sn", "Pd", "Cd", "Cd", "Cd", "Cd", "Cd", "Cd", "Cd", "S", "S", "S", "S", "S", "S", "S", "Cd", "Cd", "Cd", "Cd", "Cd", "Cd", "Cd", "S", "S", "S", "S", "S", "S", "S", "Cd", "Cd", "Cd", "Cd", "Cd", "Cd", "Cd", "S", "S", "S", "S", "S", "S", "S", "Cd", "Cd", "Cd", "Cd", "Cd", "Cd", "Cd", "S", "S", "S", "S", "S", "S", "S", "Cd", "Cd", "Cd", "Cd", "Cd", "Cd", "Cd", "S", "S", "S", "S", "S", "S", "S", "Cd", "Cd", "Cd", "Cd", "Cd", "Cd", "Cd", "S", "S", "S", "S", "S", "S", "S", "Cd", "Cd", "Cd", "Cd", "Cd", "Cd", "Cd", "S", "S", "S", "S", "S", "S", "S", "Cd", "Cd", "Cd", "Cd", "Cd", "Cd", "Cd", "S", "S", "S", "S", "S", "S", "S", "Sn", "Sn", "Pd", "Sn", "Sn", "Pd", "Pd", "Sn", "Sn", "Sn", "Pd", "Sn", "Pd", "Pd", "Pd", "Pd", "Sn", "Pd", "Sn", "Sn", "Sn", "Pd", "Sn", "Sn", "Pd", "Pd", "Sn", "Sn", "Pd", "Pd", "Pd", "Pd", "Sn", "Sn", "Pd", "Pd", "Sn", "Sn", "Sn", "Sn", "Pd", "Pd", "Sn", "Sn", "Pd", "Pd", "Pd", "Pd", "Sn", "Sn", "Pd", "Pd", "Sn", "Sn", "Sn", "Sn"], "cartesian_positions_angstrom": [[-1.198, 2.399, -17.657], [3.98, 3.558, -17.882], [-3.268, 9.63, -17.551], [-4.382, 7.2, -17.73], [-4.316, 12.061, -16.857], [-2.208, 4.836, -16.678], [0.203, 6.535, -16.406], [-8.257, 10.204, -16.458], [1.304, 1.801, -15.451], [-0.739, 8.914, -15.318], [2.313, 4.279, -15.407], [-6.038, 7.822, -15.299], [-1.462, 1.998, -15.087], [4.559, 2.864, -15.212], [-3.614, 6.606, -15.083], [-3.51, 9.285, -14.935], [-5.923, 10.558, -15.066], [2.448, 6.961, -14.886], [-0.35, 4.465, -14.75], [-2.452, 11.779, -14.718], [-9.815, 10.541, -13.98], [4.073, 4.925, -12.52], [-2.21, 8.474, -12.516], [-6.181, 8.288, -12.554], [-4.171, 4.798, -12.35], [2.183, 1.247, -12.27], [-4.094, 12.009, -12.14], [-0.083, 4.842, -11.98], [-0.098, 7.324, -11.479], [-0.052, 0.075, -11.493], [-6.211, 10.759, -11.487], [2.118, 3.631, -11.429], [-4.162, 7.187, -11.42], [-1.992, 10.796, -11.36], [-2.17, 3.575, -11.272], [-0.025, 7.26, -8.931], [-6.236, 10.82, -8.926], [-4.177, 7.218, -8.89], [2.112, 3.615, -8.879], [-10.388, 10.833, -8.888], [-2.049, 10.813, -8.838], [-2.101, 3.607, -8.761], [-4.159, 12.038, -8.067], [0.023, 4.84, -8.059], [-8.312, 12.034, -8.062], [4.206, 4.784, -8.031], [-6.239, 8.441, -8.031], [-4.205, 4.82, -8.027], [-2.101, 8.411, -8.027], [-8.341, 12.039, -5.5], [-6.256, 8.427, -5.5], [-4.17, 12.039, -5.5], [-4.17, 4.816, -5.5], [-2.085, 8.427, -5.5], [4.17, 4.816, -5.5], [0.0, 4.816, -5.5], [-6.256, 10.835, -4.666], [-4.17, 7.223, -4.666], [-2.085, 10.835, -4.666], [-2.085, 3.612, -4.666], [0.0, 7.223, -4.666], [0.0, 0.0, -4.666], [2.085, 3.612, -4.666], [-6.256, 10.835, -2.112], [-4.17, 7.223, -2.112], [-2.085, 10.835, -2.112], [-2.085, 3.612, -2.112], [0.0, 7.223, -2.112], [0.0, 0.0, -2.112], [2.085, 3.612, -2.112], [-8.341, 12.039, -1.277], [-6.256, 8.427, -1.277], [-4.17, 12.039, -1.277], [-4.17, 4.816, -1.277], [-2.085, 8.427, -1.277], [4.17, 4.816, -1.277], [0.0, 4.816, -1.277], [-8.341, 12.039, 1.277], [-6.256, 8.427, 1.277], [-4.17, 12.039, 1.277], [-4.17, 4.816, 1.277], [-2.085, 8.427, 1.277], [4.17, 4.816, 1.277], [0.0, 4.816, 1.277], [-6.256, 10.835, 2.112], [-4.17, 7.223, 2.112], [-2.085, 10.835, 2.112], [-2.085, 3.612, 2.112], [0.0, 7.223, 2.112], [0.0, 0.0, 2.112], [2.085, 3.612, 2.112], [-6.256, 10.835, 4.666], [-4.17, 7.223, 4.666], [-2.085, 10.835, 4.666], [-2.085, 3.612, 4.666], [0.0, 7.223, 4.666], [0.0, 0.0, 4.666], [2.085, 3.612, 4.666], [-8.341, 12.039, 5.5], [-6.256, 8.427, 5.5], [-4.17, 12.039, 5.5], [-4.17, 4.816, 5.5], [-2.085, 8.427, 5.5], [4.17, 4.816, 5.5], [0.0, 4.816, 5.5], [-8.317, 12.045, 8.031], [0.0, 4.884, 8.04], [-6.292, 8.424, 8.051], [-4.243, 4.805, 8.047], [4.241, 4.799, 8.041], [-4.134, 12.014, 8.055], [-2.086, 8.426, 8.071], [-2.095, 3.624, 8.731], [2.1, 3.639, 8.773], [-4.198, 7.219, 8.837], [-10.368, 10.818, 8.876], [-6.249, 10.839, 8.85], [-2.079, 10.82, 8.952], [-0.027, 7.231, 9.0], [-2.122, 3.677, 11.238], [2.063, 3.639, 11.282], [-4.311, 7.165, 11.371], [-10.268, 10.827, 11.429], [-6.243, 10.86, 11.394], [-2.094, 10.869, 11.542], [0.021, 7.146, 11.611], [4.253, 4.826, 12.035], [-2.211, 8.38, 12.256], [-0.03, 4.674, 12.257], [-4.124, 4.795, 12.295], [-4.216, 12.066, 12.305], [-6.267, 8.502, 12.351], [2.158, 1.329, 12.339], [4.69, 5.214, 14.534], [-3.282, 8.736, 14.654], [-0.278, 3.997, 14.698], [2.128, 2.731, 14.77], [0.176, 9.833, 14.944], [-5.994, 9.047, 15.006], [-2.175, 11.108, 15.034], [-8.497, 10.14, 15.13], [-4.941, 11.608, 15.017], [-0.21, 6.669, 15.185], [2.178, 5.495, 15.364], [-3.072, 4.383, 15.026], [4.431, 3.037, 16.117], [-3.825, 6.671, 16.291], [0.509, 1.24, 16.345], [-1.548, 8.472, 16.723], [-0.438, 3.743, 17.344], [-7.613, 9.719, 17.739], [-2.546, 10.948, 17.59], [-5.235, 8.543, 17.668], [3.119, 4.88, 17.762], [0.692, 6.126, 17.793], [-7.626, 12.462, 17.859], [0.778, 8.873, 18.026], [-5.196, 11.27, 18.115], [-3.09, 3.999, 18.033], [-4.152, 13.75, 18.176], [-2.025, 6.44, 18.358], [-0.9, 1.776, 19.138], [-3.015, 8.926, 19.264], [-0.606, 10.733, 19.533], [1.44, 3.495, 19.412], [-7.893, 9.565, 20.399], [0.457, 5.952, 20.418], [-6.838, 12.03, 20.522], [1.534, 8.397, 20.643], [-4.388, 10.813, 20.704], [-2.29, 3.602, 20.642], [3.69, 3.95, 20.85], [-4.613, 7.522, 20.965], [-4.331, 13.567, 20.911], [-2.204, 6.322, 21.08], [0.916, 1.572, 21.198], [-1.163, 8.797, 21.309], [-0.068, 4.021, 22.144], [-2.124, 11.239, 22.177], [-6.001, 9.359, 22.39], [2.341, 5.787, 22.384], [-7.002, 11.85, 23.221], [1.355, 8.234, 23.374], [4.494, 3.452, 23.473], [-3.839, 7.075, 23.618], [-3.567, 13.072, 23.589], [-1.433, 5.864, 23.708], [-1.665, 2.55, 23.84], [-3.777, 9.81, 23.89]]}}, {"contact_face": "(011)", "contact_strains_percent": [2.0, -4.4], "area_angstrom2": 90.4, "formula": "Cd43Pd32S48Sn31", "electron_barrier_eV": 0.51, "hole_barrier_eV": 1.65, "interface_energy_J_per_m2": 0.91, "rough_electron_barrier_at_the_opposite_face_eV": 0.22, "k_mesh": [4, 2, 1], "largest_force_eV_per_angstrom": 0.075, "relaxation_settled": true, "thickest_mixed_layer_angstrom": 0.1, "contact_atoms": 63, "contact_atoms_over_3.6_angstrom_from_the_semiconductors": 46, "structure_from_the_learned_potential": {"lattice_angstrom": [[6.256, 3.612, 0.0], [-6.256, 10.835, 0.0], [3.888, 0.131, 39.477]], "species": ["Pd", "Pd", "Pd", "Pd", "Pd", "Pd", "Pd", "Pd", "Sn", "Sn", "Sn", "Sn", "Sn", "Cd", "Sn", "Sn", "S", "S", "S", "S", "S", "S", "Cd", "Cd", "Cd", "Cd", "Cd", "Cd", "S", "S", "S", "S", "S", "S", "Cd", "Cd", "Cd", "Cd", "Cd", "Cd", "S", "S", "S", "S", "S", "S", "Cd", "Cd", "Cd", "Cd", "Cd", "Cd", "S", "S", "S", "S", "S", "S", "Cd", "Cd", "Cd", "Cd", "Cd", "Cd", "S", "S", "S", "S", "S", "S", "Cd", "Cd", "Cd", "Cd", "Cd", "Cd", "S", "S", "S", "S", "S", "S", "Cd", "Cd", "Cd", "Cd", "Cd", "Cd", "S", "S", "S", "S", "S", "S", "Cd", "Cd", "Cd", "Cd", "Cd", "Cd", "S", "S", "S", "S", "S", "S", "Pd", "Pd", "Pd", "Pd", "Pd", "Pd", "Pd", "Pd", "Sn", "Sn", "Sn", "Sn", "Sn", "Sn", "Sn", "Sn", "Pd", "Pd", "Pd", "Pd", "Pd", "Pd", "Pd", "Pd", "Sn", "Sn", "Sn", "Sn", "Sn", "Sn", "Sn", "Sn", "Pd", "Pd", "Pd", "Pd", "Pd", "Pd", "Pd", "Pd", "Sn", "Sn", "Sn", "Sn", "Sn", "Sn", "Sn", "Sn"], "cartesian_positions_angstrom": [[-2.942, 9.537, -15.149], [4.94, 3.107, -15.038], [1.716, 8.582, -15.031], [0.219, 4.0, -14.955], [-2.023, 6.559, -14.868], [-0.288, 10.892, -14.848], [1.209, 1.078, -14.832], [2.811, 5.468, -14.745], [0.471, 6.45, -13.884], [-2.286, 4.126, -13.848], [-5.315, 9.458, -13.767], [-2.543, 11.821, -13.74], [4.016, 4.291, -12.675], [-2.485, 8.306, -12.681], [0.662, 2.498, -12.633], [0.589, 9.746, -12.607], [-0.023, 7.478, -11.565], [-1.752, 10.613, -11.507], [-1.622, 3.222, -11.496], [0.01, 0.124, -11.467], [-3.765, 6.718, -11.21], [2.527, 3.066, -11.086], [-2.094, 10.865, -8.974], [-2.075, 3.661, -8.944], [-0.027, 14.467, -8.903], [0.011, 7.295, -8.928], [2.064, 10.868, -8.772], [2.075, 3.63, -8.612], [-0.02, 4.889, -8.095], [-2.068, 8.468, -8.076], [-0.029, 12.071, -8.074], [4.19, 4.878, -8.055], [2.11, 8.404, -8.06], [-4.172, 11.994, -8.046], [0.0, 12.039, -5.5], [-4.17, 12.039, -5.5], [2.085, 8.427, -5.5], [-2.085, 8.427, -5.5], [4.17, 4.816, -5.5], [0.0, 4.816, -5.5], [2.085, 10.835, -4.666], [-2.085, 10.835, -4.666], [4.17, 7.223, -4.666], [0.0, 7.223, -4.666], [0.0, 0.0, -4.666], [2.085, 3.612, -4.666], [2.085, 10.835, -2.112], [-2.085, 10.835, -2.112], [4.17, 7.223, -2.112], [0.0, 7.223, -2.112], [0.0, 0.0, -2.112], [2.085, 3.612, -2.112], [0.0, 12.039, -1.277], [-4.17, 12.039, -1.277], [2.085, 8.427, -1.277], [-2.085, 8.427, -1.277], [4.17, 4.816, -1.277], [0.0, 4.816, -1.277], [0.0, 12.039, 1.277], [-4.17, 12.039, 1.277], [2.085, 8.427, 1.277], [-2.085, 8.427, 1.277], [4.17, 4.816, 1.277], [0.0, 4.816, 1.277], [2.085, 10.835, 2.112], [-2.085, 10.835, 2.112], [4.17, 7.223, 2.112], [0.0, 7.223, 2.112], [0.0, 0.0, 2.112], [2.085, 3.612, 2.112], [2.085, 10.835, 4.666], [-2.085, 10.835, 4.666], [4.17, 7.223, 4.666], [0.0, 7.223, 4.666], [0.0, 0.0, 4.666], [2.085, 3.612, 4.666], [0.0, 12.039, 5.5], [-4.17, 12.039, 5.5], [2.085, 8.427, 5.5], [-2.085, 8.427, 5.5], [4.17, 4.816, 5.5], [0.0, 4.816, 5.5], [-4.18, 12.013, 8.027], [2.059, 8.431, 8.028], [-0.022, 12.024, 8.052], [-2.109, 8.413, 8.052], [-0.002, 4.827, 8.063], [4.179, 4.806, 8.063], [4.141, 7.238, 8.818], [2.083, 3.576, 8.821], [-0.011, 7.247, 8.876], [-6.24, 10.812, 8.875], [2.062, 10.822, 8.922], [-2.108, 10.82, 8.921], [2.108, 3.519, 11.363], [4.104, 7.29, 11.359], [2.074, 10.835, 11.437], [0.019, 7.255, 11.423], [-2.088, 10.826, 11.435], [-6.216, 10.838, 11.423], [4.154, 4.841, 11.992], [0.015, 4.789, 11.997], [-0.035, 12.059, 12.317], [-2.086, 8.388, 12.318], [2.066, 8.372, 12.513], [2.029, 1.214, 12.516], [0.144, 5.454, 14.263], [4.786, 4.649, 14.26], [1.731, 10.148, 14.278], [-2.853, 10.865, 14.272], [-0.397, 12.504, 14.669], [-1.876, 7.855, 14.67], [2.547, 7.156, 14.667], [1.207, 2.261, 14.659], [2.4, 4.56, 15.432], [-1.118, 3.429, 15.436], [-4.154, 8.893, 15.532], [-0.628, 10.014, 15.542], [5.538, 3.66, 16.505], [-0.323, 6.592, 16.517], [2.43, 9.074, 16.544], [-3.445, 12.028, 16.526], [-0.946, 12.034, 17.506], [2.184, 6.58, 17.502], [-2.568, 7.629, 17.515], [0.528, 2.235, 17.492], [-1.611, 4.566, 17.938], [-4.747, 10.017, 17.936], [0.04, 8.957, 17.958], [3.137, 3.561, 17.93], [-2.24, 10.009, 18.894], [0.877, 4.584, 18.911], [1.282, 11.14, 18.895], [4.398, 5.706, 18.897], [-2.062, 6.448, 19.924], [1.043, 1.073, 19.894], [1.45, 7.599, 19.92], [-1.706, 13.049, 19.906], [0.79, 13.042, 20.87], [3.942, 7.587, 20.921], [-0.842, 8.642, 20.857], [2.285, 3.215, 20.907], [0.183, 5.593, 21.365], [-2.99, 11.03, 21.318], [1.786, 9.993, 21.306], [4.939, 4.572, 21.329], [-0.468, 10.988, 22.301], [2.706, 5.513, 22.356], [-3.257, 8.592, 22.331], [-0.109, 3.158, 22.376], [-0.298, 7.52, 23.251], [2.839, 2.072, 23.326], [3.182, 8.662, 23.303], [0.108, 14.101, 23.279]]}, "structure_relaxed_in_r2scan": {"lattice_angstrom": [[6.256, 3.612, 0.0], [-6.256, 10.835, 0.0], [3.811, 0.117, 39.526]], "species": ["Pd", "Pd", "Pd", "Pd", "Pd", "Pd", "Pd", "Pd", "Sn", "Sn", "Sn", "Sn", "Sn", "Cd", "Sn", "Sn", "S", "S", "S", "S", "S", "S", "Cd", "Cd", "Cd", "Cd", "Cd", "Cd", "S", "S", "S", "S", "S", "S", "Cd", "Cd", "Cd", "Cd", "Cd", "Cd", "S", "S", "S", "S", "S", "S", "Cd", "Cd", "Cd", "Cd", "Cd", "Cd", "S", "S", "S", "S", "S", "S", "Cd", "Cd", "Cd", "Cd", "Cd", "Cd", "S", "S", "S", "S", "S", "S", "Cd", "Cd", "Cd", "Cd", "Cd", "Cd", "S", "S", "S", "S", "S", "S", "Cd", "Cd", "Cd", "Cd", "Cd", "Cd", "S", "S", "S", "S", "S", "S", "Cd", "Cd", "Cd", "Cd", "Cd", "Cd", "S", "S", "S", "S", "S", "S", "Pd", "Pd", "Pd", "Pd", "Pd", "Pd", "Pd", "Pd", "Sn", "Sn", "Sn", "Sn", "Sn", "Sn", "Sn", "Sn", "Pd", "Pd", "Pd", "Pd", "Pd", "Pd", "Pd", "Pd", "Sn", "Sn", "Sn", "Sn", "Sn", "Sn", "Sn", "Sn", "Pd", "Pd", "Pd", "Pd", "Pd", "Pd", "Pd", "Pd", "Sn", "Sn", "Sn", "Sn", "Sn", "Sn", "Sn", "Sn"], "cartesian_positions_angstrom": [[-2.942, 9.493, -15.164], [4.922, 3.09, -15.046], [1.739, 8.591, -15.033], [0.218, 3.987, -14.97], [-1.996, 6.552, -14.885], [-0.28, 10.864, -14.883], [1.217, 1.09, -14.842], [2.853, 5.446, -14.777], [0.532, 6.424, -13.91], [-2.28, 4.129, -13.86], [-5.358, 9.494, -13.799], [-2.524, 11.763, -13.801], [4.02, 4.27, -12.686], [-2.511, 8.303, -12.681], [0.671, 2.482, -12.635], [0.572, 9.772, -12.608], [-0.022, 7.477, -11.594], [-1.766, 10.608, -11.485], [-1.582, 3.224, -11.489], [-0.014, 0.129, -11.44], [-3.761, 6.685, -11.194], [2.526, 3.049, -11.08], [-2.121, 10.876, -8.985], [-2.08, 3.674, -8.967], [-0.048, 14.464, -8.893], [-0.003, 7.309, -8.974], [2.055, 10.877, -8.786], [2.061, 3.65, -8.632], [-0.031, 4.907, -8.078], [-2.075, 8.472, -8.057], [-0.04, 12.065, -8.051], [4.176, 4.893, -8.032], [2.097, 8.407, -8.048], [-4.19, 12.012, -8.025], [0.0, 12.039, -5.5], [-4.17, 12.039, -5.5], [2.085, 8.427, -5.5], [-2.085, 8.427, -5.5], [4.17, 4.816, -5.5], [0.0, 4.816, -5.5], [2.085, 10.835, -4.666], [-2.085, 10.835, -4.666], [4.17, 7.223, -4.666], [0.0, 7.223, -4.666], [0.0, 0.0, -4.666], [2.085, 3.612, -4.666], [2.085, 10.835, -2.112], [-2.085, 10.835, -2.112], [4.17, 7.223, -2.112], [0.0, 7.223, -2.112], [0.0, 0.0, -2.112], [2.085, 3.612, -2.112], [0.0, 12.039, -1.277], [-4.17, 12.039, -1.277], [2.085, 8.427, -1.277], [-2.085, 8.427, -1.277], [4.17, 4.816, -1.277], [0.0, 4.816, -1.277], [0.0, 12.039, 1.277], [-4.17, 12.039, 1.277], [2.085, 8.427, 1.277], [-2.085, 8.427, 1.277], [4.17, 4.816, 1.277], [0.0, 4.816, 1.277], [2.085, 10.835, 2.112], [-2.085, 10.835, 2.112], [4.17, 7.223, 2.112], [0.0, 7.223, 2.112], [0.0, 0.0, 2.112], [2.085, 3.612, 2.112], [2.085, 10.835, 4.666], [-2.085, 10.835, 4.666], [4.17, 7.223, 4.666], [0.0, 7.223, 4.666], [0.0, 0.0, 4.666], [2.085, 3.612, 4.666], [0.0, 12.039, 5.5], [-4.17, 12.039, 5.5], [2.085, 8.427, 5.5], [-2.085, 8.427, 5.5], [4.17, 4.816, 5.5], [0.0, 4.816, 5.5], [-4.166, 12.009, 8.032], [2.063, 8.44, 8.031], [-0.021, 12.02, 8.063], [-2.11, 8.42, 8.064], [0.004, 4.828, 8.07], [4.186, 4.811, 8.071], [4.143, 7.243, 8.807], [2.09, 3.576, 8.807], [-0.006, 7.249, 8.862], [-6.233, 10.816, 8.863], [2.065, 10.823, 8.924], [-2.103, 10.821, 8.934], [2.131, 3.52, 11.361], [4.111, 7.31, 11.362], [2.087, 10.836, 11.468], [0.048, 7.256, 11.427], [-2.078, 10.831, 11.482], [-6.197, 10.861, 11.429], [4.168, 4.857, 11.956], [0.035, 4.789, 11.963], [-0.016, 12.087, 12.286], [-2.058, 8.378, 12.283], [2.083, 8.378, 12.505], [2.045, 1.231, 12.511], [0.164, 5.444, 14.253], [4.788, 4.652, 14.247], [1.765, 10.125, 14.297], [-2.877, 10.919, 14.301], [-0.372, 12.519, 14.643], [-1.866, 7.853, 14.65], [2.519, 7.16, 14.689], [1.189, 2.245, 14.677], [2.418, 4.541, 15.444], [-1.132, 3.446, 15.44], [-4.134, 8.886, 15.552], [-0.63, 10.023, 15.534], [5.545, 3.657, 16.488], [-0.315, 6.613, 16.492], [2.438, 9.072, 16.571], [-3.472, 12.041, 16.562], [-0.947, 12.014, 17.5], [2.182, 6.566, 17.515], [-2.563, 7.617, 17.565], [0.491, 2.245, 17.526], [-1.588, 4.586, 17.939], [-4.748, 10.014, 17.954], [0.048, 8.962, 17.971], [3.158, 3.564, 17.942], [-2.227, 9.996, 18.913], [0.902, 4.562, 18.935], [1.262, 11.16, 18.94], [4.374, 5.748, 18.914], [-2.042, 6.436, 19.968], [1.05, 1.072, 19.919], [1.452, 7.596, 19.935], [-1.69, 13.054, 19.92], [0.807, 13.048, 20.912], [3.93, 7.583, 20.971], [-0.826, 8.649, 20.877], [2.294, 3.207, 20.937], [0.198, 5.58, 21.358], [-2.983, 11.029, 21.293], [1.791, 9.971, 21.31], [4.922, 4.589, 21.294], [-0.479, 10.998, 22.299], [2.691, 5.5, 22.367], [-3.248, 8.577, 22.3], [-0.108, 3.14, 22.366], [-0.354, 7.481, 23.268], [2.798, 2.017, 23.325], [3.13, 8.634, 23.337], [0.024, 14.105, 23.281]]}}], "notes_on_the_results": {"notes": ["in cells 2 and 4 the two interfaces together are rich in the semiconductor's anions, as the search could choose among a face's endings and add atoms; a real contact with fewer to draw on could have another barrier", "the search could add or remove atoms at the chemical potentials given, as if from a reservoir, and the interface energy includes what that gained; had the two crystals been their only source, with pure elements left over, the same cells would give 1.17 J/m², or less if those elements reacted in turn", "the calculated gap is 0.2 to 0.4 eV narrower than the measured one"]}, "run_times": ["structure search with the learned potential PET-MAD, 4 runs (154 to 190 atoms): 482 to 925 s each on 16 vCPUs (AMD EPYC, Intel Xeon).", "r²SCAN relaxation in our DFT code, 2 runs (189 to 190 atoms): 151 to 246 s each on 60 vCPUs (AMD EPYC).", "r²SCAN single point in our DFT code (190 atoms): 607 s on 60 vCPUs (Intel Xeon).", "r²SCAN relaxation in our DFT code, 2 runs (154 to 155 atoms): 226 to 550 s each on 16 vCPUs (AMD EPYC, Intel Xeon).", "r²SCAN single point in our DFT code, 2 runs (154 to 155 atoms): 234 to 267 s each on 16 vCPUs (Intel Xeon).", "r²SCAN single point in our DFT code (189 atoms): 256 s on 60 vCPUs (Intel Xeon)."]}